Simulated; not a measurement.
{"fragment": "SiH3", "formula": "SiH3", "covered_by": "Si*, 21 in the cell, or 13.7 a nm²", "face": "NbSi₂(10-12)", "about": "Part of a network of reactions for the thermal atomic layer deposition of NbSi2 on itself. The slab was cut from the crystal at rev-vdW-DF2's lattice (a = 4.810, c = 6.607 Å), and is 7.6 Å thick, with its lowest 52% of atoms held and Si outermost. In rev-vdW-DF2 it had the lowest surface energy, by only 1 to 3%, of 24 endings of 6 low-index faces that aren't polar, each in its smallest cell, at chemical potentials midway between those of the film's equilibria with its two neighbouring solids. In rev-vdW-DF2's tests of this slab with Cl, CO and an adatom, a finer k-mesh than the energies' moved an energy of adsorption by up to 0.006 eV (0.5%), a wider cell (where the site was the same) by 0.01 eV (1.0%), and more held layers by 0.03 eV (2.5%), where the percentages are of those energies' mean size.", "method": "Plane-wave PAW DFT in our DFT code. rev-vdW-DF2 made the structures and vibrations, from starts that learned potentials proposed, and r²SCAN+rVV10, optB88-vdW and RPBE are single points on those structures. optB88-vdW is close kin to rev-vdW-DF2, so their agreement shows little. RPBE has no dispersion, so it binds large fragments too weakly, to the slab and to each other. A star marks what is adsorbed. Energies are electronic, with no zero-point energy unless they say so. PET-MAD ran with D3 dispersion. The slab is Nb27Si60, with its lowest 45 atoms held, in a cell of 1.53 nm² by 27.5 Å, with a dipole correction. Its k-mesh is 2×2 shifted for structures and 3×3 shifted for energies, which are extrapolated from a Gaussian smearing of 0.2 eV. Each energy had a search for lower electronic states. rev-vdW-DF2's also tested for a magnet, and the other methods have spin only where it found one. In a bond or a structure the slab's atoms are marked (s) and the layer's (l), and z is from the slab's highest atom under the layer alone. Atoms count as bonded within 1.22 times the sum of their covalent radii plus 0.1 Å, and hollows of different stacking aren't told apart. Wavenumbers are with the slab held still, so by the reduced mass the stretch of a bond to one of its atoms is too low, by up to about half where that atom is much the lighter. The layer is held still too, so the stretch of a heavy atom's bond to one of its light atoms can be several times too low. The layer serves as the surface. Its atoms stay near their places in the lowest arrangement found in which all touch the slab, and none of the slab's moves by over about 1.8 Å. Each energy is taken against that layer alone. Whatever the equation names is added to the whole layer. Whether such a layer would form, or last at a process's temperature, isn't tested here.", "the_layer_alone_in_rev-vdW-DF2": {"copies_by_their_bonds": {"Si to 1 Nb and 1 Si": 9, "Si to 1 Si": 4, "Si to 2 Nb and 2 Si": 2, "Si to 1 Nb and 3 Si": 2, "Si to 1 Nb and 2 Si": 2, "Si to 2 Nb and 1 Si": 1, "Si to 2 Si": 1}, "contacts_of_bonding_length_between_copies": {"Si–Si": 29}}, "known_errors": ["Against 9 binding energies of H, O and small molecules on Ru, Rh and Ir, derived from measurements, the mean absolute error was 0.33 eV (29% of the mean size) in rev-vdW-DF2, 0.49 (43%) in r²SCAN+rVV10, 0.33 (29%) in optB88-vdW and 0.29 (25%) in RPBE. In rev-vdW-DF2, all of them were too strong. RPBE's error is mostly that of NH₃ and two alkanes, which it binds too weakly or not at all. In rev-vdW-DF2, 7 differences between them of over 0.2 eV (0.61 on average) were 25% off, and 100% had the right sign. So rev-vdW-DF2 missed our pass mark (0.2 eV and 25%, with differences under 50% off and 85% right in sign). Trends between faces are barely tested. No measured case had a halogen, a precursor or a large ligand, or was on Mo or a compound.", "That check is of clean faces. Among spectators only two values were checked, water's binding among O on Ru and CO's barrier to burning among O on Rh (with 0.44 of a layer, against the measured 0.5), and the mean absolute error was 0.18 eV (20% of the mean size) in rev-vdW-DF2, 0.33 (37%) in r²SCAN+rVV10, 0.18 (21%) in optB88-vdW and 0.27 (30%) in RPBE. These are too few for a pass.", "A lower arrangement may exist. A fragment that is no step's reactant has seldom had such a start.", "Of 161 random states and tops on covered faces, a search twice as long from another seed found one lower by over 0.1 eV for 29 (18%), by 1.12 eV at most, and only a higher one for 25. It found one for 1 of the 2 that had none.", "In 14 random cases with no spin in the narrower cells, VASP's r²SCAN+rVV10 gave the saddles' heights over their two ends within 0.008 eV of this program's on average (1.0% of their mean size), and 0.04 eV at worst."], "search": "The learned potential PET-MAD relaxed 32 starts, and then 16 changes to the lowest. Another learned potential relaxed the lowest again, with more starts. DFT relaxed 5 of the proposed structures.", "reaction": "SiH4(g) → SiH3* + 0.5 H2(g)", "its_energy_eV": {"covered": {"rev-vdW-DF2": -0.67, "r²SCAN+rVV10": -0.76, "optB88-vdW": -0.74, "RPBE": -0.37, "range": "0.39 eV, 61% of their mean size (0.09 eV without RPBE)", "signs": "agree"}, "clean": {"rev-vdW-DF2": -0.91, "r²SCAN+rVV10": -0.98, "optB88-vdW": -0.85, "RPBE": -0.4}}, "rise_from_the_clean_face_eV": {"rev-vdW-DF2": 0.24, "r²SCAN+rVV10": 0.22, "optB88-vdW": 0.11, "RPBE": 0.04, "range": "0.20 eV, 131% of their mean size (0.13 eV without RPBE)", "signs": "agree"}, "in_rev-vdW-DF2": {"bonded": "Si to 1 Si", "bonded_on_the_clean_face": "Si to 1 Nb and 1 Si; H to 1 Nb", "bonds_to_the_slab_Å": {"Si1–Si(l)": [2.35]}, "own_bonds_Å": {"Si1–H2": 1.5, "Si1–H3": 1.49, "Si1–H4": 1.49}, "bader_charge_e": 0.09, "bader_charges_e": {"Si1": 2.01, "H2": -0.64, "H3": -0.64, "H4": -0.64}, "work_function_eV": {"the_layer_alone": 4.68, "with_it": 4.55}, "wavenumbers_cm-1": "57 66 104 281 472 476 825 903 905 2133 2148 2156", "structure_Å": "Si1 0.00 0.00 4.43; H2 1.31 0.71 4.29; H3 -0.82 0.68 5.47; H4 0.25 -1.42 4.83; Si(l) -1.13 0.04 2.37"}, "run_times": ["a search for a fragment's layers with the learned potential PET-MAD (120 atoms): 4,608 s on 16 vCPUs (AMD EPYC).", "anneals by molecular dynamics, and relaxations with a learned potential, and not DFT (108 atoms): 109 s on one shared H100.", "relaxations with a learned potential, and not DFT, 2 runs (108 to 112 atoms): 1 to 14 s each on one shared H100.", "rev-vdW-DF2 relaxation of a slab in our DFT code, 10 runs (108 to 112 atoms): 59 to 571 s each on 16 vCPUs (AMD EPYC, Intel Xeon).", "rev-vdW-DF2 single point on a slab in our DFT code, with a search for lower electronic states, 4 runs (108 to 112 atoms): 25 to 237 s each on 16 vCPUs (AMD EPYC).", "a search for a fragment's poses with the learned potential PET-MAD (112 atoms): 208 s on 16 vCPUs (Intel Xeon).", "r²SCAN+rVV10 single point on a slab in our DFT code, with a search for lower electronic states, 2 runs (108 to 112 atoms): 194 to 526 s each on 16 vCPUs (AMD EPYC, Intel Xeon).", "optB88-vdW single point on a slab in our DFT code, with a search for lower electronic states, 2 runs (108 to 112 atoms): 72 to 140 s each on 16 vCPUs (Intel Xeon).", "RPBE single point on a slab in our DFT code, with a search for lower electronic states, 2 runs (108 to 112 atoms): 87 to 109 s each on 16 vCPUs (Intel Xeon).", "rev-vdW-DF2 force constants of an adsorbate by finite differences in our DFT code (112 atoms): 731 s on 16 vCPUs (Intel Xeon)."]}